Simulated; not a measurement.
{"formula": "ZrTa2Al4", "space_group": "I4/mmm", "property": "phonon-limited electrical resistivity", "method": {"name": "Harmonic phonons and their coupling to the electrons by linear response in PBEsol, with spin–orbit coupling, and then the Boltzmann equation, whose result our own script scales to the converged plasma energy", "program": "dft", "known_error": "In our tests on 16 heavy metals it gave 0.6 to 1.3 times the measured resistivities, and typically 0.85 times."}, "notes": ["The mesh of phonons stands for a supercell 16 Å wide. The electrons' smearing of 0.4 eV, with which the phonons were calculated, can hide a weak charge-density wave. For the sums over the Fermi surface, the phonons and their coupling were interpolated onto a much denser mesh.", "The resistivity that is given without an axis is the inverse of the conductivity's mean over directions, the mean free path is a mean too, and the plasma energy a root mean square.", "In our tests on 19 superconductors, which were without spin–orbit coupling, λ in PBEsol missed the value inferred from experiment by a factor of 1.4 on average.", "It's in PBEsol since we don't run r²SCAN's linear response with spin–orbit coupling."], "caution": "Some of these results are doubtful; see the notes after them.", "values": {"resistivity_300K_microohm_cm": 49, "resistivity_by_axis_300K_microohm_cm": {"a": 55, "c": 40}, "resistivity_rise_300K_percent_per_K": 0.37, "resistivity_77K_microohm_cm": 7.2, "resistivity_of_8nm_wire_along_best_of_three_axes_300K_microohm_cm": null, "current_weighted_mean_free_path_300K_nm": 15, "drude_lifetime_300K_fs": 33, "electronic_thermal_conductivity_by_wiedemann_franz_300K_W_per_m_K": 15, "plasma_energy_eV": 1.8, "plasma_energy_by_axis_eV": {"a": 1.7, "c": 1.9}, "root_mean_square_fermi_speed_1e6_m_per_s": 0.32, "states_of_both_spins_at_fermi_level_per_eV_per_atom": 0.2, "electron_phonon_coupling_lambda": 0.14, "transport_electron_phonon_coupling": 0.14, "phonon_energy_below_which_half_of_the_transport_coupling_lies_meV": 15, "phonon_energy_below_which_half_of_the_resistivity_at_77K_lies_meV": 14}, "structure": {"cell": {"a": 6.721, "c": 5.399}, "sites": [["Zr", "2a", 0, 0, 0], ["Ta", "4d", 0, 0.5, 0.25], ["Al", "8h", 0.3047, 0.3047, 0]], "relaxed_in": "r²SCAN", "starting_structure": "a calculated one from the Alexandria database"}, "ground_state": {"method": "r²SCAN", "program": "dft", "energy_above_hull_meV_per_atom": 28, "magnetic_order": "none"}, "notes_on_the_results": {"notes": ["The values aren't for the structure given, but for the one to which it relaxes again in PBEsol without spin–orbit coupling, where its volume is 1.2% smaller.", "The density of states is averaged over much less than 0.1 eV, and a mean over that range differs from it.", "In μΩ cm, the resistivity is 1207 times the transport coupling, λ_tr, over the square of the plasma energy in eV, times 0.94 for how fully 300 K excites the phonons, and times 0.92 for the rest: the current favours the states that scatter least, and the bands change within kT of the Fermi level. The rise with temperature and the value at 77 K are by Ziman's formula, which at 77 K lay 10 to 80% above the full Boltzmann equation in our tests.", "A square wire 8 nm wide along c, the best of three directions at right angles, would have 87.0 μΩ cm, if its walls scatter every electron diffusely. That isn't converged, so it isn't among the values.", "The mean free path isn't scaled to the converged plasma energy, and its convergence with the mesh for the Fermi surface wasn't checked. With an eighth of the points on the mesh for the Fermi surface, the resistivity comes out 14% higher, and changes by up to 15% along single directions, and the wire's differs by 34%. The density of states on the mesh for the Fermi surface is 4% below the converged one, so λ is probably about as much too low. The figure that is given for the states at the Fermi level is the converged one, and not the mesh's. The phonons' own mesh wasn't refined. The phonons were calculated directly at none of the wavevectors that would double the primitive cell, so an instability there could be missed."]}, "run_times": {"this_property": ["PBEsol single point, 2 runs (7 atoms): 6 s (96 k-points) and 10 s (9×9×9 k-mesh) on 4 vCPUs (AMD EPYC).", "PBEsol relaxation (7 atoms, 7×7×7 k-mesh, 5 steps): 9 s on 4 vCPUs (AMD EPYC).", "PBEsol+SOC DFPT electron–phonon coupling with its ground state, Boltzmann resistivity and Eliashberg equations (7 atoms, 6×6×6 k-mesh, 3×3×3 q-mesh, 16×16×16 fine k- and q-mesh): 4.4 h on 60 vCPUs (Intel Xeon).", "Together these used 264 vCPU-hours."]}}